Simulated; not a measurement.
{"formula": "InN", "space_group": "F-43m", "property": "surface energy and work function", "of": {"face": "(1 0 0)", "termination": "half a plane of In, with N at 1.25 Å beneath it as cut"}, "method": {"name": "r²SCAN on a slab", "program": "dft", "known_error": "In our r²SCAN tests, work functions were 0.2 eV too low on average and up to 0.7 (37 faces of 16 crystals), and five elements' mean surface energies within 21% of measurement; compounds' are untested."}, "notes": ["The surface stress is rough: in our test on one face of a metal, it went from 0.8 to 1.9 N/m with the mesh and the thickness.", "The cut leaves half of one plane on each side, and a face that ends in a whole plane can have very different values.", "The cut breaks 16.0 In–N (2.16 Å) bonds per nm², for the two new faces together.", "The slab is bare and stoichiometric. A learned potential (PET-OMat) chose its cut and starting positions, from which r²SCAN relaxed it. A reconstruction may have been missed, and no other thickness was tried."], "caution": "The crystal's structure or ground state is in some doubt; see the notes after the results.", "values": {"surface_energy_J_per_m2": 2.35, "work_function_eV": 4.4, "tensile_surface_stress_averaged_over_directions_N_per_m": -0.7, "outer_atoms_move_out_from_slab_middle_A": {"In": -0.54}}, "structure": {"cell": {"a": 4.999}, "sites": [["In", "4a", 0, 0, 0], ["N", "4c", 0.25, 0.25, 0.25]], "relaxed_in": "r²SCAN", "starting_structure": "a calculated one from the Open Quantum Materials Database", "slab": {"atoms": 24, "thickness_A": 15.0, "surface_cell": {"a": 5.0, "b": 5.0, "gamma": 90.0}}}, "ground_state": {"method": "r²SCAN", "program": "dft", "energy_above_hull_meV_per_atom": 13, "magnetic_order": "none"}, "notes_on_the_results": {"notes": ["The remaining notes are on the crystal's structure and ground state.", "The crystal lies 13 meV per atom above another structure of this formula, a measured one (COD 1010169) in space group P6_3mc.", "The ground state's bands, in r²SCAN, touch or overlap only slightly, and that functional can close a real gap."]}, "run_times": {"this_property": ["The learned potential PET-OMat, first guess at the structure, which DFT may not use (2 atoms): 9 s on 4 vCPUs (AMD EPYC).", "The learned potential PET-OMat, screening and relaxations of candidate slabs, 3 runs (at most 112 atoms): from 37 s (1 face) to 83 s (7 faces) on 16 vCPUs (AMD EPYC), summing to 2.8 min.", "r²SCAN relaxation in a fixed cell, 3 runs (cell with vacuum): from 9 s (10 atoms, 121 k-points, 4 steps) to 21 s (18 atoms, 88 k-points, 4 steps) on 16 vCPUs (AMD EPYC), summing to 48 s.", "r²SCAN single point, 2 runs (cell with vacuum): 15 s (24 atoms, 121 k-points) and 24 s (18 atoms, 176 k-points) on 16 vCPUs (AMD EPYC).", "r²SCAN single point, 4 runs: from 17 s (10 atoms, 256 k-points, cell with vacuum) to 56 s (2 atoms, 6,512 k-points) on 4 vCPUs (AMD EPYC), summing to 2.1 min.", "r²SCAN single point with band energies (18 atoms, 176 k-points, bands at 37 k-points, cell with vacuum): 36 s on 16 vCPUs (AMD EPYC).", "Together these used 86 vCPU-minutes.", "These runs were for 3 cuts of its faces together."]}}